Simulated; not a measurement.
{"material": "amorphous Nd₀.₆Ca₀.₄O₁.₃ on monolayer MoS₂", "family": "amorphous insulators on monolayer channels", "design": {"channel": "MoS2", "host": "Nd", "guest": "Ca", "share": 0.4, "nitrogen": 0}, "what": "one cell of amorphous Nd₀.₆Ca₀.₄O₁.₃", "formula": "Ca17Nd26O56", "method": "Quenched from the melt with the learned potential PET-MAD, which also gave the vibrations, and relaxed with its cell in r²SCAN (our DFT code). The gap with vibrations is from one snapshot, so its difference from the gap at rest is noisy. A gap is at Γ. It passes over one filled level for every 20 anions, and up to as many empty ones that are spread over fewer than ten atoms. The optical permittivity is from r²SCAN in VASP.", "check_against_measurements": {"summary": "This method failed its check, against 20 barriers for holes by photoemission on MoS₂ and WS₂ of one or more layers. A change of insulator was 1.31 eV off (root mean square), where 0.5 was allowed and predicting no change gives 1.28. The values were 1.0 eV off, and the worst, one each of TiO₂ and ZnO, 2.5 eV. Three changes of channel on silica were 0.95 eV off, against 0.57. Six conduction edges by internal photoemission were from 0.4 eV too low to 1.4 eV too high. These figures are from before hydrogen was tethered to the anions in the melt. The channel's gap, which the barrier for electrons subtracts, is unchecked, as are the density, the permittivity and the bonds.", "properties": {}}, "known_limit": "Where our DFT code holds a lanthanide's 4f shell in the core, it uses pslibrary's PAW files with an added f projector. That projector was set by agreement with VASP, so a repeat in VASP isn't wholly independent.", "caveats": ["The learned potential treated Nd as La. DFT has Nd with its 4f shell in the core, so the edges leave out any 4f levels.", "By our own rule, a cell is partly crystallised if its cations' strongest Bragg peak is over half a perfect crystal's. Glassy ones have 0.15 to 0.4 of it, and some lie between.", "The hybrid's gaps of these glasses can miss those of real films by about 2 eV either way. Silica's is 9.9 eV against a measured 8.9 (Afanas'ev and Stesmans, 2000)."], "quench_ps": 13.8, "partly_crystallised": false, "density_g_cm3": 5.252, "optical_permittivity_zz": 3.802, "gap_ev": {"r2scan": 3.209, "hse06": 4.168, "dielectric_dependent_pbe0": 5.008, "dielectric_dependent_pbe0_with_vibrations": 4.228}, "cations": {"Ca": {"anions_around": 5.353, "median_bond_angstrom": 2.348}, "Nd": {"anions_around": 5.885, "median_bond_angstrom": 2.394}}, "largest_force_left_ev_angstrom": 0.161, "structure_from_learned_potential": {"lattice_angstrom": [[12.061, 0.0, 0.0], [0.0, 12.061, 0.0], [0.0, 0.0, 12.061]], "sites_fractional": [["Ca", 0.4547, 0.4811, 0.2581], ["O", 0.4564, 0.3766, 0.0885], ["O", 0.333, 0.8582, 0.1347], ["Nd", 0.5989, 0.8238, 0.5687], ["Ca", 0.5638, 0.0552, 0.749], ["Nd", 0.6649, 0.3464, 0.4236], ["Nd", 0.8123, 0.2406, 0.1738], ["Nd", 0.2072, 0.5621, 0.3479], ["O", 0.6389, 0.6501, 0.938], ["O", 0.4316, 0.1718, 0.824], ["O", 0.8524, 0.5104, 0.0545], ["Nd", 0.8557, 0.6377, 0.5637], ["O", 0.2666, 0.3772, 0.2266], ["Nd", 0.5468, 0.2384, 0.9596], ["O", 0.7581, 0.1664, 0.3573], ["Nd", 0.6104, 0.5649, 0.7594], ["Nd", 0.3713, 0.8063, 0.3342], ["O", 0.5843, 0.5965, 0.1805], ["Ca", 0.4405, 0.5853, 0.5274], ["Nd", 0.2391, 0.2887, 0.4535], ["O", 0.9502, 0.7457, 0.7682], ["O", 0.5723, 0.3841, 0.8307], ["Nd", 0.8898, 0.895, 0.6609], ["O", 0.7762, 0.0512, 0.1299], ["Nd", 0.7403, 0.3255, 0.7224], ["Ca", 0.9826, 0.8172, 0.3654], ["Nd", 0.1745, 0.737, 0.1082], ["O", 0.6062, 0.1964, 0.6323], ["Nd", 0.8445, 0.0881, 0.926], ["Ca", 0.6382, 0.9614, 0.0421], ["Ca", 0.9981, 0.1677, 0.6723], ["O", 0.7057, 0.9512, 0.6858], ["Nd", 0.9245, 0.5444, 0.2272], ["O", 0.3194, 0.66, 0.9709], ["Ca", 0.3709, 0.9971, 0.0139], ["Ca", 0.9073, 0.8937, 0.123], ["O", 0.6605, 0.089, 0.9002], ["Ca", 0.4669, 0.3057, 0.6801], ["O", 0.2906, 0.6882, 0.4706], ["O", 0.8179, 0.4919, 0.7945], ["Ca", 0.6658, 0.8276, 0.838], ["O", 0.6021, 0.9845, 0.4569], ["O", 0.157, 0.1723, 0.3208], ["O", 0.0839, 0.9381, 0.0624], ["O", 0.9972, 0.0194, 0.8004], ["Nd", 0.9435, 0.3748, 0.9366], ["Nd", 0.617, 0.0452, 0.2818], ["O", 0.8763, 0.7349, 0.233], ["O", 0.9596, 0.3383, 0.2795], ["O", 0.0675, 0.2649, 0.5279], ["Nd", 0.9667, 0.143, 0.3905], ["Nd", 0.3686, 0.8017, 0.7887], ["Nd", 0.1808, 0.9943, 0.2364], ["O", 0.9895, 0.9849, 0.2915], ["O", 0.7482, 0.2963, 0.9976], ["Nd", 0.6577, 0.4722, 0.0551], ["Ca", 0.7303, 0.0962, 0.539], ["O", 0.5051, 0.8766, 0.9289], ["O", 0.0114, 0.7238, 0.0004], ["O", 0.8083, 0.5298, 0.4063], ["O", 0.1992, 0.7714, 0.7364], ["O", 0.3551, 0.4515, 0.429], ["O", 0.3304, 0.2006, 0.5887], ["O", 0.5088, 0.2113, 0.3603], ["O", 0.6833, 0.3787, 0.2306], ["O", 0.9722, 0.2026, 0.0423], ["Nd", 0.2736, 0.4766, 0.0523], ["O", 0.5285, 0.7124, 0.4193], ["Ca", 0.1091, 0.2844, 0.1676], ["Ca", 0.9506, 0.4007, 0.4646], ["O", 0.128, 0.3776, 0.9922], ["Ca", 0.1231, 0.0952, 0.9699], ["O", 0.5095, 0.1028, 0.1097], ["Ca", 0.4438, 0.0784, 0.4934], ["O", 0.1611, 0.7932, 0.2943], ["O", 0.2486, 0.9758, 0.8727], ["O", 0.2496, 0.1292, 0.0993], ["Nd", 0.0846, 0.8493, 0.866], ["O", 0.724, 0.7124, 0.6964], ["O", 0.3448, 0.626, 0.2115], ["Nd", 0.3837, 0.2152, 0.2121], ["O", 0.0535, 0.5552, 0.4743], ["O", 0.4312, 0.9508, 0.6598], ["O", 0.5803, 0.4497, 0.5916], ["O", 0.7998, 0.8767, 0.9543], ["Nd", 0.8568, 0.6669, 0.9119], ["O", 0.4835, 0.6895, 0.6843], ["O", 0.3582, 0.0021, 0.3436], ["Ca", 0.1414, 0.6962, 0.5827], ["O", 0.8951, 0.2414, 0.8024], ["O", 0.7674, 0.7779, 0.4726], ["Ca", 0.3072, 0.076, 0.7292], ["O", 0.8114, 0.3035, 0.5465], ["O", 0.1089, 0.5603, 0.1761], ["Nd", 0.6878, 0.7125, 0.3028], ["O", 0.9869, 0.783, 0.542], ["O", 0.9151, 0.0563, 0.5535], ["Nd", 0.4766, 0.7253, 0.0704], ["O", 0.5941, 0.8542, 0.1996]]}, "structure_after_r2scan": {"lattice_angstrom": [[11.949, -0.47, -0.284], [-0.47, 11.94, 0.52], [-0.284, 0.52, 11.853]], "sites_fractional": [["Ca", 0.3925, 0.529, 0.2845], ["O", 0.4699, 0.3762, 0.0217], ["O", 0.2672, 0.8982, 0.0576], ["Nd", 0.6429, 0.7859, 0.5448], ["Ca", 0.5737, 0.023, 0.7385], ["Nd", 0.6462, 0.3389, 0.4183], ["Nd", 0.7983, 0.2414, 0.1727], ["Nd", 0.158, 0.6094, 0.486], ["O", 0.6987, 0.6073, 0.9204], ["O", 0.4483, 0.1333, 0.8129], ["O", 0.9597, 0.5172, 0.0769], ["Nd", 0.8719, 0.5909, 0.5763], ["O", 0.2759, 0.4278, 0.1643], ["Nd", 0.5788, 0.2337, 0.9397], ["O", 0.6925, 0.1665, 0.3385], ["Nd", 0.655, 0.526, 0.7502], ["Nd", 0.3595, 0.8142, 0.3874], ["O", 0.5174, 0.6096, 0.1551], ["Ca", 0.4423, 0.5691, 0.5504], ["Nd", 0.2675, 0.2919, 0.4365], ["O", 0.9918, 0.7444, 0.8425], ["O", 0.6017, 0.3442, 0.7829], ["Nd", 0.9013, 0.8607, 0.688], ["O", 0.7587, 0.0539, 0.1249], ["Nd", 0.7657, 0.2663, 0.7103], ["Ca", 0.984, 0.8462, 0.4243], ["Nd", 0.1366, 0.6893, 0.1973], ["O", 0.6145, 0.1741, 0.5873], ["Nd", 0.8755, 0.0825, 0.9363], ["Ca", 0.6425, 0.9545, 0.0052], ["Ca", 0.014, 0.1372, 0.6769], ["O", 0.7132, 0.9208, 0.67], ["Nd", 0.8773, 0.5055, 0.2623], ["O", 0.3239, 0.6554, 0.9203], ["Ca", 0.3453, 0.0636, 0.9639], ["Ca", 0.9022, 0.9205, 0.1449], ["O", 0.6972, 0.1155, 0.86], ["Ca", 0.483, 0.2748, 0.6573], ["O", 0.3124, 0.7079, 0.5663], ["O", 0.8277, 0.4531, 0.7371], ["Ca", 0.6677, 0.7786, 0.8277], ["O", 0.5996, 0.9422, 0.4299], ["O", 0.1738, 0.1922, 0.2935], ["O", 0.0395, 0.0259, 0.0432], ["O", 0.9619, 0.9929, 0.8038], ["Nd", 0.9299, 0.3987, 0.9237], ["Nd", 0.5805, 0.0263, 0.2501], ["O", 0.7725, 0.6399, 0.1651], ["O", 0.947, 0.3108, 0.2954], ["O", 0.1036, 0.2332, 0.5248], ["Nd", 0.0032, 0.1397, 0.3892], ["Nd", 0.3851, 0.7798, 0.7415], ["Nd", 0.1791, 0.0172, 0.1967], ["O", 0.0075, 0.9857, 0.2874], ["O", 0.7397, 0.3426, 0.0049], ["Nd", 0.6331, 0.4954, 0.0747], ["Ca", 0.7455, 0.0659, 0.512], ["O", 0.5153, 0.862, 0.887], ["O", 0.015, 0.7912, 0.0933], ["O", 0.8163, 0.46, 0.4478], ["O", 0.2163, 0.8535, 0.7652], ["O", 0.2934, 0.4856, 0.4539], ["O", 0.3511, 0.1757, 0.5609], ["O", 0.4542, 0.3259, 0.3437], ["O", 0.7048, 0.3984, 0.2341], ["O", 0.9549, 0.2455, 0.0539], ["Nd", 0.3023, 0.4708, 0.9793], ["O", 0.511, 0.688, 0.4106], ["Ca", 0.0915, 0.3421, 0.1625], ["Ca", 0.974, 0.3654, 0.5004], ["O", 0.1303, 0.394, 0.9421], ["Ca", 0.1157, 0.1999, 0.9439], ["O", 0.4958, 0.1255, 0.0929], ["Ca", 0.467, 0.0679, 0.4844], ["O", 0.1606, 0.7938, 0.3514], ["O", 0.1906, 0.0849, 0.837], ["O", 0.2514, 0.1678, 0.0738], ["Nd", 0.1064, 0.9029, 0.9161], ["O", 0.7695, 0.6955, 0.6835], ["O", 0.3256, 0.7026, 0.232], ["Nd", 0.3909, 0.258, 0.1733], ["O", 0.045, 0.5095, 0.6053], ["O", 0.4326, 0.94, 0.6295], ["O", 0.574, 0.4422, 0.5655], ["O", 0.7912, 0.8665, 0.9681], ["Nd", 0.8774, 0.6869, 0.9954], ["O", 0.5349, 0.6733, 0.6922], ["O", 0.3824, 0.0049, 0.3157], ["Ca", 0.1159, 0.6881, 0.7399], ["O", 0.9354, 0.2332, 0.8142], ["O", 0.7874, 0.7442, 0.4272], ["Ca", 0.2935, 0.0436, 0.6987], ["O", 0.8639, 0.2152, 0.5645], ["O", 0.0558, 0.5615, 0.3274], ["Nd", 0.6445, 0.7162, 0.2683], ["O", 0.0129, 0.7391, 0.5839], ["O", 0.9444, 0.9934, 0.5331], ["Nd", 0.4095, 0.7682, 0.0593], ["O", 0.5681, 0.8594, 0.1601]]}, "run_times": ["r²SCAN and HSE06 on the channel in our DFT code, 2 runs (3 to 12 atoms): 8 to 30 s each on 16 vCPUs (AMD EPYC, Intel Xeon).", "melt, quench and vibrations of the glass with PET-MAD, 6 runs (99 atoms): 1,667 to 2,069 s each on 4 vCPUs (AMD EPYC).", "r²SCAN relaxation of the glass in our DFT code, 6 runs (99 atoms): 126 to 979 s each on 16 vCPUs (AMD EPYC, Intel Xeon).", "levels of the glass in our DFT code, once with HSE06 and twice with dielectric-dependent PBE0, 6 runs (99 atoms): 242 to 639 s each on 16 vCPUs (AMD EPYC, Intel Xeon).", "melt and quench of the film with PET-MAD, 16 runs (120 atoms): 1,311 to 1,998 s each on 4 vCPUs (AMD EPYC).", "relaxation of the sheet on the film with PET-MAD and D3, 16 runs (156 atoms): 335 to 581 s each on 4 vCPUs (AMD EPYC).", "r²SCAN+rVV10 relaxation of the stack in our DFT code, 16 runs (156 atoms): 84 to 249 s each on 16 vCPUs (AMD EPYC, Intel Xeon)."]}